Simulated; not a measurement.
{"material": "amorphous SiO₂/largely crystalline HfO₂ with an oxide layer of 75% Al and 25% La", "family": "dipole layers between amorphous silica and largely crystalline hafnia", "design": {"dopant": "Al", "codopant": "La", "share": 25}, "added_cations_1e14_per_cm2": {"Al": 5.44, "La": 1.81}, "method": "Learned potentials made this structure. NEP89 quenched the two films, and PET-MAD relaxed them, and then, with every mass set to 25 u, melted the middle of the stack at 5000 K, held it at 3200 K for 4.5 ps, cooled it to 1400 K in 9 ps and then to 100 K, and relaxed it. r²SCAN at 500 eV (PAW, Γ point, dipole correction) then relaxed it for up to 12 steps, towards 0.12 eV/Å. Atoms tagged 0 stayed where the potentials put them, and those tagged 2 moved as one body. The undoped stacks' and crystalline oxides' values were calculated beforehand in the DFT code, with the same PAW files. A threshold shift is the vacuum step of a blank, which is the same stack with a layer of HfO₂, less this stack's.", "check_against_measurements": "This method missed its check: for six elements, differences between mean shifts were 0.32 V off, where 0.25 was allowed and predicting no change gives 0.44. That supports a large change's direction, and not its size. The other quantities are unchecked. Measured with Al alone, in other stacks: +40 mV for each 10¹⁴/cm² (Suarez-Segovia et al., IEEE Electron Device Letters), and +0.12 V for 0.56 nm of its oxide (Zheng et al., IEEE Transactions on Electron Devices, 2022).", "limits": "There is no silicon channel, gate metal or fixed charge, and the layer was put at the interface by hand. The potentials have no explicit long-range electrostatics. PET-MAD's energies favour large dipoles more than r²SCAN's do, so it probably exaggerates differences between layers. The slab's free faces can set its gap. The melt's height is fixed by an assumed volume for each oxide, which the added thickness mostly repeats.", "note": "This is one small glass. Its step scatters from glass to glass by 0.6 to 1.2 V, depending on the layer, so only the mean of many is a prediction. A state's shares are as the DFT code divides it among the atoms, and another division would give other shares.", "zero_of_the_shifts": "The blank only adds HfO₂ to HfO₂, which should shift nothing, yet its vacuum step lies 0.26 ± 0.05 V from that of the stack with no layer, for an unknown cause. So the zero of these shifts is unsure by about that much, and those from the blank were mostly more negative than the measured ones. This layer's mean shift is negative from the blank and positive from the stack with no layer, so the calculation doesn't show which way it moves a threshold.", "threshold_shift_of_all_cells_V": {"mean": -0.22, "standard_error": 0.081, "cells": 126, "mean_from_the_stack_with_no_layer": 0.052}, "r2SCAN": {"vacuum_step_hafnia_less_silica_eV": -1.565, "slab_gap_eV": 4.236, "highest_filled_state_shares": {"Si": 0.02, "O": 0.95, "Hf": 0.0, "Al": 0.02, "La": 0.0}, "lowest_empty_state_shares": {"Si": 0.0, "O": 0.4, "Hf": 0.6, "Al": 0.0, "La": 0.0}, "threshold_shift_V": -0.213, "largest_force_left_eV_per_angstrom": 0.109, "dopants": {"Al": {"effective_coordination_number": 3.85, "oxygen_bond_angstrom": 1.768, "share_of_its_oxygens_on_Si": 0.74, "share_of_its_oxygens_on_Hf": 0.16}, "La": {"effective_coordination_number": 4.45, "oxygen_bond_angstrom": 2.414, "share_of_its_oxygens_on_Si": 0.5, "share_of_its_oxygens_on_Hf": 0.4}}, "Si_O_Si_bridges": 39, "oxygens_on_one_Si": 18, "O_O_bonds": 0}, "structure_from_the_learned_potentials": {"cell_angstrom": [10.5, 10.5, 29.0], "elements": "Si O O Si O O O O O O O O O O Si O O O O Si O Si O Si O O O Si O O Si O Si Si O O O O O Si O O Si Si Si Si Si O O O O O O Si Si O O O Si Si Si Si O O O O O O Si Si O O O O O Hf O O Hf Hf O O O Hf Hf O Hf O Hf O O Hf O O O O O O O O O O Hf Hf O Hf O Hf Hf Hf O O Hf O O O O O O O O Hf O O O O O O Hf O O Hf O Hf Hf O Hf O Hf Hf Hf O O O Al O O Al O O O O O O O O Al La Al Al La O Al O", "tags": "01100000110010110111111101010010011001101110101111100110110000110000011012222112121222122211122222122121112111112111221112112121122211112221212211111111111111111111", "positions_angstrom": [[5.218, 5.362, 8.077], [1.287, 5.629, 11.51], [8.734, 3.617, 9.551], [4.324, 3.213, 6.188], [1.137, 1.319, 6.004], [6.629, 0.207, 6.206], [0.399, 10.289, 8.158], [4.559, 6.758, 7.518], [0.774, 4.724, 9.22], [0.291, 3.31, 16.026], [2.836, 3.386, 5.546], [2.194, 7.564, 6.734], [7.185, 9.428, 11.704], [7.838, 1.337, 8.323], [1.548, 2.045, 9.236], [9.428, 6.095, 10.294], [4.456, 1.588, 6.316], [0.686, 8.047, 10.133], [4.69, 6.556, 11.841], [7.012, 5.095, 15.27], [5.725, 5.56, 9.587], [3.888, 10.282, 9.278], [4.376, 10.191, 10.77], [8.558, 10.12, 11.244], [0.028, 6.51, 5.585], [3.48, 3.742, 16.275], [10.154, 7.907, 7.739], [8.584, 7.586, 15.952], [5.563, 3.87, 5.312], [4.366, 4.037, 7.61], [0.621, 2.168, 14.885], [4.326, 9.26, 6.365], [7.028, 4.199, 6.014], [9.644, 4.919, 9.191], [9.074, 7.516, 17.566], [3.38, 8.829, 8.73], [7.637, 2.713, 6.222], [3.37, 5.108, 10.068], [4.948, 0.129, 13.211], [1.472, 2.885, 6.282], [5.267, 3.923, 11.588], [9.096, 9.446, 9.824], [4.084, 7.445, 13.061], [0.607, 7.782, 6.415], [1.883, 4.665, 10.351], [0.201, 0.11, 6.536], [0.107, 6.877, 11.155], [5.279, 2.347, 14.644], [1.85, 9.979, 18.002], [6.691, 4.505, 13.811], [10.347, 7.137, 12.699], [1.792, 2.91, 7.874], [9.182, 0.542, 6.225], [4.812, 5.267, 10.88], [8.814, 1.978, 9.512], [9.522, 5.233, 7.635], [8.332, 1.221, 10.844], [2.644, 0.868, 9.229], [10.381, 8.952, 8.971], [7.81, 1.194, 6.722], [5.103, 0.162, 6.758], [3.623, 8.076, 7.304], [10.468, 1.81, 9.444], [7.54, 10.289, 14.332], [5.194, 0.178, 8.366], [0.514, 9.245, 5.701], [6.644, 5.122, 7.309], [0.252, 3.848, 5.809], [9.777, 5.136, 6.048], [3.718, 10.262, 12.256], [1.935, 3.007, 10.681], [8.309, 4.967, 5.326], [0.398, 1.944, 19.233], [5.462, 8.585, 21.864], [5.463, 5.866, 21.679], [1.965, 7.12, 23.261], [1.964, 5.866, 21.679], [3.412, 3.427, 13.359], [8.982, 6.097, 19.627], [5.46, 1.865, 23.253], [7.214, 10.026, 20.013], [3.71, 0.572, 23.617], [3.8, 9.998, 19.852], [7.211, 9.702, 22.15], [0.212, 4.457, 22.167], [1.959, 3.34, 21.871], [3.458, 8.564, 18.091], [7.209, 3.012, 23.687], [8.959, 1.865, 23.255], [8.962, 3.343, 21.874], [7.284, 3.83, 16.268], [3.894, 3.717, 18.148], [8.756, 2.259, 17.906], [7.211, 8.266, 23.683], [1.955, 0.616, 21.666], [8.966, 5.871, 21.685], [8.959, 0.618, 21.666], [1.964, 8.587, 21.863], [0.12, 7.306, 19.775], [0.21, 3.011, 23.688], [5.46, 0.614, 21.665], [5.524, 4.968, 18.21], [3.712, 4.455, 22.159], [2.013, 0.722, 19.583], [0.142, 4.716, 20.034], [5.417, 6.323, 19.644], [3.714, 8.268, 23.682], [1.877, 5.992, 19.537], [7.212, 3.64, 18.386], [0.027, 3.546, 18.01], [7.278, 4.793, 20.078], [3.687, 4.762, 20.026], [5.463, 7.118, 23.262], [4.026, 8.428, 16.246], [5.429, 7.886, 18.318], [5.582, 2.43, 17.915], [7.209, 0.57, 23.622], [3.715, 5.823, 23.634], [3.232, 8.729, 12.56], [7.359, 7.307, 19.712], [3.534, 7.21, 19.682], [3.713, 9.703, 22.146], [7.197, 2.059, 19.831], [3.519, 1.988, 19.232], [7.213, 5.823, 23.64], [9.987, 1.007, 14.897], [8.963, 8.589, 21.872], [0.204, 9.981, 20.025], [8.94, 0.929, 19.503], [5.462, 3.339, 21.868], [0.22, 5.824, 23.643], [1.959, 1.865, 23.254], [8.974, 4.835, 18.069], [5.505, 0.935, 19.424], [7.226, 8.822, 18.317], [5.788, 6.012, 15.74], [0.214, 9.705, 22.148], [0.207, 0.57, 23.623], [8.965, 7.122, 23.268], [0.199, 8.736, 18.356], [7.212, 4.457, 22.165], [9.01, 10.007, 18.064], [3.71, 3.012, 23.683], [0.217, 8.268, 23.681], [9.318, 10.041, 14.151], [1.865, 4.492, 18.165], [9.632, 10.035, 12.441], [2.163, 2.46, 12.524], [1.75, 7.401, 17.879], [7.108, 8.298, 16.199], [5.459, 8.064, 13.844], [2.139, 1.602, 15.056], [6.052, 10.44, 17.765], [9.603, 8.561, 15.174], [8.396, 6.105, 15.294], [2.516, 0.815, 12.262], [3.556, 2.621, 14.999], [1.072, 5.733, 14.024], [6.354, 9.613, 13.206], [5.464, 7.69, 15.649], [6.98, 1.433, 15.922], [3.092, 6.535, 13.948], [5.314, 3.557, 13.288], [0.744, 3.041, 13.441]]}, "structure_after_r2SCAN": {"cell_angstrom": [10.5, 10.5, 29.0], "elements": "Si O O Si O O O O O O O O O O Si O O O O Si O Si O Si O O O Si O O Si O Si Si O O O O O Si O O Si Si Si Si Si O O O O O O Si Si O O O Si Si Si Si O O O O O O Si Si O O O O O Hf O O Hf Hf O O O Hf Hf O Hf O Hf O O Hf O O O O O O O O O O Hf Hf O Hf O Hf Hf Hf O O Hf O O O O O O O O Hf O O O O O O Hf O O Hf O Hf Hf O Hf O Hf Hf Hf O O O Al O O Al O O O O O O O O Al La Al Al La O Al O", "tags": "01100000110010110111111101010010011001101110101111100110110000110000011012222112121222122211122222122121112111112111221112112121122211112221212211111111111111111111", "positions_angstrom": [[5.218, 5.362, 8.077], [1.309, 5.658, 11.465], [8.718, 3.637, 9.546], [4.324, 3.213, 6.188], [1.137, 1.319, 6.004], [6.629, 0.207, 6.206], [0.399, 10.289, 8.158], [4.559, 6.758, 7.518], [0.747, 4.753, 9.179], [0.06, 3.614, 15.883], [2.836, 3.386, 5.546], [2.194, 7.564, 6.734], [7.095, 9.53, 11.641], [7.838, 1.337, 8.323], [1.539, 2.056, 9.225], [9.424, 6.107, 10.308], [4.456, 1.588, 6.316], [0.672, 8.062, 10.151], [4.596, 6.756, 11.674], [6.653, 5.469, 15.199], [5.738, 5.56, 9.582], [3.87, 10.297, 9.261], [4.294, 10.272, 10.776], [8.511, 10.159, 11.214], [0.028, 6.51, 5.585], [3.122, 4.044, 16.14], [10.154, 7.907, 7.739], [8.266, 7.914, 15.894], [5.563, 3.87, 5.312], [4.366, 4.037, 7.61], [0.364, 2.374, 14.83], [4.326, 9.26, 6.365], [7.028, 4.199, 6.014], [9.623, 4.941, 9.191], [8.723, 7.868, 17.516], [3.38, 8.829, 8.73], [7.637, 2.713, 6.222], [3.317, 5.25, 9.904], [4.783, 0.289, 13.182], [1.472, 2.885, 6.282], [4.967, 4.044, 11.581], [9.092, 9.46, 9.824], [4.008, 7.583, 12.944], [0.607, 7.782, 6.415], [1.878, 4.725, 10.272], [0.201, 0.11, 6.536], [0.105, 6.886, 11.172], [4.985, 2.598, 14.598], [1.526, 10.42, 17.853], [6.268, 4.903, 13.747], [10.348, 7.095, 12.726], [1.792, 2.91, 7.874], [9.182, 0.542, 6.225], [4.707, 5.403, 10.805], [8.806, 2.003, 9.498], [9.522, 5.233, 7.635], [8.332, 1.265, 10.838], [2.623, 0.877, 9.196], [10.381, 8.952, 8.971], [7.81, 1.194, 6.722], [5.103, 0.162, 6.758], [3.623, 8.076, 7.304], [10.462, 1.827, 9.44], [7.353, 10.575, 14.211], [5.194, 0.178, 8.366], [0.514, 9.245, 5.701], [6.644, 5.122, 7.309], [0.252, 3.848, 5.809], [9.777, 5.136, 6.048], [3.566, 10.377, 12.229], [1.93, 3.071, 10.628], [8.309, 4.967, 5.326], [0.081, 2.395, 19.096], [5.141, 9.076, 21.714], [5.142, 6.356, 21.53], [1.645, 7.611, 23.111], [1.644, 6.357, 21.53], [3.07, 3.628, 13.343], [8.658, 6.533, 19.462], [5.139, 2.356, 23.103], [6.889, 10.479, 19.87], [3.39, 1.062, 23.468], [3.481, 10.459, 19.696], [6.89, 10.193, 22.0], [-0.108, 4.948, 22.017], [1.639, 3.831, 21.721], [3.135, 9.014, 17.916], [6.888, 3.503, 23.537], [8.638, 2.356, 23.106], [8.641, 3.834, 21.724], [6.96, 4.173, 16.142], [3.561, 4.145, 18.017], [8.445, 2.656, 17.753], [6.89, 8.757, 23.534], [1.635, 1.107, 21.516], [8.645, 6.362, 21.536], [8.638, 1.109, 21.517], [1.643, 9.078, 21.713], [-0.195, 7.764, 19.629], [-0.111, 3.502, 23.539], [5.14, 1.105, 21.516], [5.199, 5.373, 18.099], [3.391, 4.946, 22.01], [1.685, 1.161, 19.434], [-0.178, 5.174, 19.878], [5.085, 6.76, 19.496], [3.393, 8.759, 23.532], [1.551, 6.46, 19.382], [6.884, 4.051, 18.247], [-0.278, 3.967, 17.863], [6.973, 5.239, 19.926], [3.346, 5.223, 19.877], [5.142, 7.609, 23.112], [3.752, 8.88, 16.083], [5.103, 8.309, 18.17], [5.24, 2.847, 17.796], [6.888, 1.061, 23.472], [3.394, 6.314, 23.485], [3.082, 8.842, 12.511], [7.02, 7.745, 19.608], [3.207, 7.672, 19.52], [3.392, 10.194, 21.996], [6.885, 2.497, 19.684], [3.168, 2.448, 19.103], [6.892, 6.314, 23.49], [9.697, 1.262, 14.893], [8.642, 9.08, 21.722], [-0.122, 10.436, 19.864], [8.623, 1.353, 19.349], [5.142, 3.83, 21.718], [-0.101, 6.315, 23.493], [1.638, 2.356, 23.104], [8.662, 5.232, 17.92], [5.178, 1.379, 19.274], [6.895, 9.23, 18.213], [5.466, 6.381, 15.756], [-0.107, 10.196, 21.998], [-0.114, 1.061, 23.473], [8.644, 7.612, 23.118], [-0.122, 9.165, 18.195], [6.891, 4.948, 22.015], [8.674, 10.411, 17.916], [3.389, 3.503, 23.534], [-0.104, 8.758, 23.532], [9.117, 10.273, 14.119], [1.535, 4.962, 17.993], [9.544, 10.082, 12.45], [1.947, 2.553, 12.451], [1.434, 7.842, 17.717], [6.811, 8.683, 16.106], [5.343, 8.259, 13.732], [1.862, 1.778, 15.077], [5.739, 10.862, 17.628], [9.357, 8.87, 15.21], [8.029, 6.462, 15.219], [2.352, 0.918, 12.24], [3.267, 2.804, 14.981], [1.159, 5.666, 13.992], [6.214, 9.811, 13.101], [5.174, 8.053, 15.559], [6.777, 1.728, 15.809], [3.141, 6.616, 13.882], [4.97, 3.837, 13.291], [0.498, 3.101, 13.326]]}, "run_times": ["melt and quench of 2 cells with the learned potential PET-MAD, 64 runs (164 atoms): 3,128 to 5,920 s each on 4 vCPUs (AMD EPYC).", "r²SCAN relaxation, 128 runs (164 atoms): 128 to 1,549 s each on 16 vCPUs (AMD EPYC, Intel Xeon).", "HSE06 single point, 4 runs (164 atoms): 584 to 747 s each on 16 vCPUs (Intel Xeon)."]}